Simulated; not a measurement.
{"property": "core-level binding energies and their shifts (XPS)", "surface": "amorphous InGaZnO₄ with 6.9 OH per nm²", "species": "What this step leaves on the surface.", "step": "First ligand exchange, on amorphous InGaZnO₄ with 6.9 OH per nm²: Si₂Cl₆ binds at O–H and loses Cl as HCl", "equation": "O–H* + Si₂Cl₆ → O–Si(SiCl₃)Cl₂* + HCl", "notation": "A star marks what is bound to the surface. SiCl₃ is trichlorosilyl.", "molecules": ["Si₂Cl₆, hexachlorodisilane (HCDS)", "HCl, hydrogen chloride"], "structure_from": "r²SCAN+rVV10 in our DFT code relaxed it, after a search with a learned potential. In that functional the step's energy is -1.08 eV, where a negative one is downhill. That doesn't show that the step occurs, and the product may have lower forms.", "series": ["Core levels after a step on several surfaces: Si₂Cl₆ binds at X–H and loses Cl as HCl, changing the surface"], "slab": "The slab was cut from a glass that the learned potential PET-MAD-S 1.6 quenched from the melt, and that r²SCAN+rVV10 relaxed to zero stress. Its lower part is held, and carries three split water molecules. That potential placed the water, and annealed the slab, and r²SCAN+rVV10 then chose among several forms. Here its cell has 55 O, 12 Zn, 12 In, 12 Ga, 13 H, 2 Si and 5 Cl in all, on 1.16 nm², which makes 0.86 of the added species per nm². This is one patch of 1.2 nm² of one glass, whose sites differ from each other and from other patches'. The clean face is metastable, as a rearranged form of a slab of 105 atoms lies about 0.4 eV lower in r²SCAN+rVV10.", "definition": "A binding energy is the energy that takes one electron out of that atom's core shell, with the other electrons relaxed and the nuclei held, as in the main line of an X-ray photoelectron spectrum (XPS). It counts from the clean face's vacuum level, with the substrate's own lines held where they are on the clean face, as spectra are aligned in practice. A measured spectrum counts from the sample's Fermi level, and so lies several eV lower, so it's the distances between the lines here, the substrate's included, that compare with one. A shift is this line less the other, so that a positive one is a higher binding energy. Its initial-state part is the change in the depth of the shell's Kohn–Sham level without a hole, and its final-state part is the rest, which is negative where the hole is better screened. Satellites, multiplets and vibrations are left out.", "method": "Plane-wave PAW DFT in VASP 6.6.1, in r²SCAN, HSE06 and PBEsol, all on that one structure, with a cutoff of 450 eV, real-space projectors, Gaussian smearing of 0.05 eV, the Γ point, and the Coulomb kernel cut off across the vacuum. The PAW files are O, Zn, In_d, Ga_d, H, Si_GW and Cl_GW. Each energy is the difference of two self-consistent total energies, with and without the hole (ΔSCF). The hole is spherical and has no spin, and the rest of the core is frozen. The runs have no spin. The electron leaves the slab. Our own classical correction turns the thin slab, with a hole in every cell, into a thick solid with one hole. It treats the hole as a charge in a layered dielectric (after Komsa and Pasquarello, Phys. Rev. Lett. 110, 095505, 2013), whose permittivity is the slab's own answer to a field in r²SCAN. With a hole the bands' fillings are held, with few or no empty bands, so VASP's warnings of too few bands and of their order are expected. The energy is minimised until a step gains under 3 meV, or for at most 16 steps (twice, if those still gain over 30), in PBEsol from the ground state's orbitals, and then in each other functional from the last one's. That aims at the state which grows out of the ground state, though where the hole pulls an empty level down, electrons can drift into it. Charges are Bader's, from critic2, and count the hole's own. They're only a rough guide to a shift, since a hole makes its atom's basin swell, and the border between two atoms of one element moves easily. So a species' gain of Bader electrons overstates what the hole draws from the slab, most of all where its atom is bonded to the surface. A bond here is a distance within about 0.4 Å of the sum of two covalent radii. For H that is 0.3 Å, so a line's fragment may be named without an H that bridges to the surface.", "scale": "The calculation gives only differences, so each functional is made to match one measured line of each element, which no shift depends on: Si 2p3/2 at 107.1 eV in SiH4 gas (our estimate from the 107.3 eV that Ozaki et al., 2016 give for Si 2p, which we take for the doublet's centre); Cl 2p3/2 at 207.39 eV in HCl gas (as given by Beach, 1985); O 1s at 539.9 eV in H2O gas (as given by Ozaki et al., 2016); Ga 2p3/2 at 1116.4 eV from the Fermi level in gallium (as given by the X-Ray Data Booklet), with HSE06 made to match r²SCAN on GaMe3 gas instead; In 3d5/2 at 443.9 eV from the Fermi level in indium (as given by the X-Ray Data Booklet), with HSE06 made to match r²SCAN on InMe3 gas instead; Zn 2p3/2 at 1021.8 eV from the Fermi level in zinc (as given by the X-Ray Data Booklet), with HSE06 made to match r²SCAN on ZnMe2 gas instead. ", "known_errors": "Our lab check was on OH, water and small molecules on oxides, half of them on TiO₂. r²SCAN missed 14 measured shifts between two lines of one element in one sample by 0.30 eV on average, or 11% of their mean size (HSE06 by 0.31 eV and PBEsol by 0.29 eV), and by 1.1 at most, and had the right sign in 14 of the 14 of 0.2 eV or more. It missed 4 distances between lines of unlike elements by 0.34 eV on average, or 0.16% (HSE06 by 0.26 eV and PBEsol by 0.53 eV), and by 0.5 at most. That met our own marks. It had no case like this one, with such a species on this sort of substrate, so these values' errors may be larger. The scale of Ga, In and Zn is set in a metallic crystal, and carries over to other materials less well. On such scales r²SCAN's binding energies of gases were off from measurements by -0.1 to +0.1 eV for Sn, -1.2 to -0.3 eV for Ti, -1.1 to -0.3 eV for Cr, +0.3 to +0.4 eV for Fe and +0.2 to +0.9 eV for Co (at most 0.3%), and no other element was tested. A distance between such a line and another element's has that error too, and shifts between like compounds should be surer. On the molecules by which we chose the PAW files, r²SCAN's shifts differed on average from those of all-electron PySCF, whose whole core relaxes, by 0.18 eV for Si (7%; 6 molecules; 0.11 eV in the final-state part alone), 0.09 eV for Cl (3%; 7 molecules; 0.03 eV in the final-state part alone), 0.03 eV for O (2%; 8 molecules; 0.05 eV in the final-state part alone), 0.04 eV for Ga (2%; 4 molecules; 0.29 eV in the final-state part alone), 0.04 eV for In (2%; 3 molecules; 0.08 eV in the final-state part alone) and 0.14 eV for Zn (6%; 3 molecules; 0.29 eV in the final-state part alone). In tests on a few insulators and semiconductors, a line moved by 0.03 eV on average and 0.16 at most with the holes twice as far apart, at the same coverage (21 holes, in PBEsol); by 0.03 eV on average and 0.10 at most with a thicker slab (9 holes, in PBEsol); by 0.01 eV on average and 0.08 at most with a finer k-mesh (15 holes, in PBEsol); by 0.03 eV on average and 0.13 at most with a cutoff of 600 eV and exact projectors (9 holes, in r²SCAN). Between our thin slabs of one compound, the distance of the substrate's own lines from each other varies by up to about 0.4 eV (0.7 in SrTiO₃). No shift of a surface species from a free molecule was checked against measurements, and such a one also has the error of the face's vacuum level. The lines are for this coverage, and include the field of the species in the other cells. In three PBEsol tests outside metals, a quarter of the coverage moved a line by 0.14 to 0.37 eV, or 14 to 27% of the species' change to the vacuum level. A line also depends on its structure: bonds 0.02 Å shorter moved one molecule's Hf 4f by 0.22 eV.", "substrate": {"about": "Its own lines are of a hole on one atom near the clean slab's middle, which is only 5 Å under its outermost atoms, moved by their initial-state shifts to the mean of that element's atoms there.", "binding_energy_eV": {"In 3d5/2": {"r²SCAN": 448.97, "HSE06": 449.05, "PBEsol": 448.82}, "Ga 2p3/2": {"r²SCAN": 1121.72, "HSE06": 1121.84, "PBEsol": 1121.49}, "Zn 2p3/2": {"r²SCAN": 1025.85, "HSE06": 1025.97, "PBEsol": 1025.75}, "O 1s": {"r²SCAN": 534.55, "HSE06": 534.54, "PBEsol": 534.64}}, "standard_deviation_of_those_atoms'_levels_in_r²SCAN_eV": {"In": 0.35, "Ga": 0.36, "Zn": 0.21, "O": 0.43}, "electronic_permittivity_in_the_slab's_middle_in_r²SCAN": 4.0, "change_of_the_vacuum_level_from_the_clean_face's_in_r²SCAN_eV": 0.37}, "lines": [{"line": "Si 2p3/2", "atom": "Si1", "which_is": "Si in Cl5Si2, bonded to 2 Cl and Si, and to O of the surface", "atoms_like_it_with_itself": 1, "bond_lengths_ang": {"Cl": [2.07, 2.07], "Si": [2.35], "surface O": [1.59]}, "height_over_the_clean_face's_outermost_heavy_atom_ang": 0.7, "binding_energy_eV": {"r²SCAN": 107.41, "HSE06": 107.57, "PBEsol": 107.2}, "shifts": [{"from": "free Si2Cl6's Si bonded to 3 Cl and Si", "eV": {"r²SCAN": -1.77, "HSE06": -1.73, "PBEsol": -1.86}, "initial-state_part_in_r²SCAN_eV": -0.91, "final-state_part_in_r²SCAN_eV": -0.86}], "in_r²SCAN": {"bader_charge_without_and_with_the_hole_e": [2.36, 1.68], "species'_gain_of_bader_electrons_with_the_hole": 0.28, "correction_for_the_hole's_images_already_included_eV": 3.07}}, {"line": "Cl 2p3/2", "atom": "Cl2", "which_is": "Cl in Cl5Si2, bonded to Si", "atoms_like_it_with_itself": 5, "bond_lengths_ang": {"Si": [2.04]}, "height_over_the_clean_face's_outermost_heavy_atom_ang": 1.7, "binding_energy_eV": {"r²SCAN": 205.11, "HSE06": 205.15, "PBEsol": 205.01}, "shifts": [{"from": "free Si2Cl6's Cl bonded to Si", "eV": {"r²SCAN": -1.35, "HSE06": -1.31, "PBEsol": -1.41}, "initial-state_part_in_r²SCAN_eV": -0.46, "final-state_part_in_r²SCAN_eV": -0.89}], "in_r²SCAN": {"bader_charge_without_and_with_the_hole_e": [-0.73, 0.02], "species'_gain_of_bader_electrons_with_the_hole": 0.1, "range_of_the_like_atoms'_initial-state_shifts_from_this_one_eV": [-0.2, 0.01], "correction_for_the_hole's_images_already_included_eV": 3.21}}, {"line": "Si 2p3/2", "atom": "Si3", "which_is": "Si in Cl5Si2, bonded to 3 Cl and Si", "atoms_like_it_with_itself": 1, "bond_lengths_ang": {"Cl": [2.04, 2.05, 2.05], "Si": [2.35]}, "height_over_the_clean_face's_outermost_heavy_atom_ang": 2.1, "binding_energy_eV": {"r²SCAN": 107.91, "HSE06": 108.07, "PBEsol": 107.7}, "shifts": [{"from": "free Si2Cl6's Si bonded to 3 Cl and Si", "eV": {"r²SCAN": -1.28, "HSE06": -1.23, "PBEsol": -1.35}, "initial-state_part_in_r²SCAN_eV": -0.42, "final-state_part_in_r²SCAN_eV": -0.86}], "in_r²SCAN": {"bader_charge_without_and_with_the_hole_e": [2.1, 1.37], "species'_gain_of_bader_electrons_with_the_hole": 0.13, "correction_for_the_hole's_images_already_included_eV": 3.24}}, {"line": "O 1s", "atom": "O4", "which_is": "surface O bonded to Ga, and to Si of the species", "atoms_like_it_with_itself": 1, "bond_lengths_ang": {"Ga": [1.81], "species Si": [1.59]}, "height_over_the_clean_face's_outermost_heavy_atom_ang": 0.4, "binding_energy_eV": {"r²SCAN": 536.46, "HSE06": 536.48, "PBEsol": 536.44}, "shifts": [{"from": "the substrate's own line", "eV": {"r²SCAN": 1.91, "HSE06": 1.94, "PBEsol": 1.79}, "initial-state_part_in_r²SCAN_eV": 0.87, "final-state_part_in_r²SCAN_eV": 1.04}], "in_r²SCAN": {"bader_charge_without_and_with_the_hole_e": [-1.47, -0.84], "correction_for_the_hole's_images_already_included_eV": 3.0}}], "agreement_of_the_functionals": {"shifts_whose_sign_they_agree_on": 4, "shifts_whose_sign_they_disagree_on": 0, "their_mean_span": "0.12 eV, or 8% of the shifts' mean size"}, "clean_face's_top_atoms'_binding_energies_in_r²SCAN_eV": ["O bonded to H, Ga and In, 2.7 Å deep: 535.99", "O bonded to H, Ga and In, 0.3 Å deep: 537.20", "O bonded to H and Ga, 0.0 Å deep: 536.09", "O bonded to H and Ga, 0.4 Å deep: 536.46", "O bonded to H and 2 Zn, 1.8 Å deep: 536.45", "O bonded to H, In and Zn, 0.5 Å deep: 535.83"], "structure": {"about": "In Å, with z along the outward normal. The atoms with lines are numbered, and the rest of the species and the slab's nearest atoms follow.", "cell_ang": [[10.829, 0.0, 0.0], [0.318, 10.751, 0.0], [0.0, 0.0, 26.0]], "atoms": ["Si1 0.00 0.00 0.00", "Cl2 -2.30 2.73 1.00", "Si3 -0.56 1.76 1.46", "O4 1.57 -0.13 -0.22", "Cl -0.83 0.93 3.31", "Cl 0.98 3.10 1.69", "Cl -0.99 0.10 -1.81", "Cl -0.73 -1.73 0.87", "Ga 2.72 0.28 -1.56", "H -2.04 -2.38 -1.20", "H -2.50 2.66 -1.64", "H -0.16 4.03 -0.81", "O 3.27 -1.14 -2.59", "O -0.14 3.17 -1.25", "O 2.44 1.86 -2.43", "H 3.48 3.93 -0.09", "O 4.53 0.60 -1.21", "O -1.61 -1.52 -4.54", "O -2.99 2.59 -2.47", "O -2.22 -3.01 -1.90", "Ga -1.13 -2.86 -3.41", "Zn -1.76 2.53 -4.01", "O 0.16 2.39 -4.01", "H -4.00 1.20 -2.92"]}, "run_times": ["the ground state of a slab in VASP, in PBEsol and then r²SCAN and then HSE06, with its answer to a field (111 atoms): 2,306 s on 16 vCPUs (AMD EPYC).", "a core hole of a slab in VASP, in PBEsol and then r²SCAN and then HSE06, 4 runs (111 atoms): 1,224 to 1,518 s each on 16 vCPUs (AMD EPYC)."]}